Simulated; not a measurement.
{"formula": "SiAs2", "space_group": "Pbam", "property": "point defect", "of": {"defect": "C on As's site", "site": ["As", "4h", 0.0472, 0.8896, 0.5]}, "method": {"name": "HSE06 supercell at one k-point, with the atoms held where r²SCAN+rVV10 left them after a search in PBEsol, and corrected for its size", "program": "VASP 6.6.1, with our DFT code for the band gap and the permittivities, and pydefect 0.10.1 for the correction", "known_error": "Only two deep acceptors' levels were checked, which were 0.06 and 0.13 eV deeper than measured."}, "notes": ["Only the nearest neighbours are listed, so longer bonds may be left out.", "The remaining notes are on the crystal's structure and ground state.", "The gap in r²SCAN+rVV10 is typically 20 to 30% too narrow, by our tests."], "caution": "Some of these results are doubtful; see the notes after them.", "values": {"host_band_gap_eV": 1.5, "stable_charges": [0, -1], "transition_levels": [{"charges": "0/-1", "above_valence_band_eV": 0.34, "below_conduction_band_eV": 1.16}]}, "structure": {"cell": {"a": 10.171, "b": 15.047, "c": 3.65}, "sites": [["Si", "4g", 0.0918, 0.1462, 0], ["Si", "4h", 0.1897, 0.7641, 0.5], ["As", "4g", 0.1671, 0.2942, 0], ["As", "4g", 0.2277, 0.5449, 0], ["As", "4h", 0.0472, 0.8896, 0.5], ["As", "4h", 0.0983, 0.6141, 0.5]], "relaxed_in": "r²SCAN+rVV10", "starting_structure": "a calculated one from the Materials Project"}, "ground_state": {"method": "r²SCAN+rVV10", "program": "our DFT code", "energy_above_hull_meV_per_atom": 0, "magnetic_order": "none"}, "notes_on_the_results": {"notes": ["Charges from +1 to −1 were calculated, in a supercell of 72 atoms whose images lie 10.2 Å apart. There, at one mean-value k-point, away from Γ, VASP relaxed nine defect structures with PBEsol, and then, with r²SCAN+rVV10, the best at each charge that the defect held. A relaxation stops, often at its first step in the second functional, once it is predicted to gain under 4 meV more in the first or 8 meV in the second, and that gain is counted. One that runs out of steps may have up to 50 meV left. The size correction (after Kumagai and Oba) uses a static permittivity of 9.1 to 12.5 by axis. Of three sites it is on the one that is lowest at a charge of −1, by 0.10 and 1.03 eV in PBEsol. Its other charges were started only there, and on another site its levels may differ. Of the four sites that As has, only three were calculated.", "VASP then ran HSE06 on two of the defect's structures and on the perfect cell, with the atoms held. Those are the states that were stable in r²SCAN or might become so, and the hybrid hasn't tested any other charge. The valence-band top is the perfect cell's highest level, moved by r²SCAN's step from its k-point to the true top, and the gap of 1.5 eV is HSE06's by our DFT code.", "As the Fermi level rises through the gap, the defect's charge goes from 0 to −1. (0/−1) lies 0.34 eV above the valence-band top and 1.16 eV below the conduction-band bottom. No positive state was found to be stable in the gap.", "Counting from the valence-band top, the study from r²SCAN+rVV10's energies, in the same gap, has (0/−1) at 0.31 eV.", "At a charge of −1, it has 3 Si at 1.84 Å, where As had 3 Si at 2.37 Å, and lies 0.7 Å off the site. At a charge of 0, with one unpaired electron and 53% of the atoms' spin on one C, it has 3 Si at 1.88 Å, where As had 3 Si at 2.37 Å, and lies 0.8 Å off the site."]}, "run_times": {"this_property": ["Our DFT code, r²SCAN single point (24 atoms, 20 k-points): 8 s on 16 vCPUs (AMD EPYC).", "Our DFT code, r²SCAN single point (24 atoms, 72 k-points): 31 s on 4 vCPUs (Intel Xeon 6975P-C).", "Our DFT code, r²SCAN single point with band energies, 4 runs (24 atoms): from 23 s (20 k-points, bands at 15 k-points) to 31 s (20 k-points, bands at 7 k-points) on 4 vCPUs, summing to 1.9 min.", "Our DFT code, HSE06 single point with band energies (24 atoms, 32 k-points, bands at 2 k-points): 4.0 min on 32 vCPUs (AMD EPYC).", "Our DFT code, r²SCAN DFPT Γ-point phonons, permittivity and Born charges with their ground state (24 atoms, 40 k-points, further k-points of its own for the field's response): 4.3 min on 16 vCPUs (AMD EPYC).", "pydefect, finite-size charge corrections, 9 runs: 2 to 4 s each on 4 vCPUs, summing to 22 s.", "Its runs, timed or not, include those on the perfect crystal, and the semilocal search for the defect's structures."]}}